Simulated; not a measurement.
{"formula": "MgZrSn", "space_group": "Pnma", "property": "Bader charges", "method": {"name": "r²SCAN, with Bader's analysis of the density", "program": "our DFT code", "known_error": "In our tests on over 100 crystals, our DFT code's and VASP's mean charges of an element differed by 0.01 e in the median, and by about 0.3 e at most, in perchlorates, where our DFT code's match a calculation with all the electrons."}, "notes": ["A Bader charge is not an oxidation state: in a salt it's usually smaller, and in an alloy it also counts how the atoms share the space.", "Our own script averages the atoms' charges, and gives any maximum of the density on a bond between two like atoms of a non-metal or metalloid to those atoms.", "Electrons between the atoms, as in an electride, count as an atom's unless the density has a maximum there.", "The values leave out spin–orbit coupling."], "structure": {"cell": {"a": 7.217, "b": 4.163, "c": 8.803}, "sites": [["Mg", "4c", 0.1483, 0.25, 0.0608], ["Zr", "4c", 0.034, 0.25, 0.6605], ["Sn", "4c", 0.261, 0.25, 0.3606]], "relaxed_in": "r²SCAN", "starting_structure": "a calculated one from the Alexandria database"}, "values": {"mean_charges_e": {"Mg": 1.51, "Zr": 1.06, "Sn": -2.56}, "mean_basin_volumes_Å3": {"Mg": 6.6, "Zr": 19.9, "Sn": 39.7}}, "ground_state": {"method": "r²SCAN", "program": "our DFT code", "energy_above_hull_meV_per_atom": 67, "magnetic_order": "none"}, "run_times": {"this_property": ["Our DFT code, r²SCAN single point with Bader charges (12 atoms, 320 k-points): 89 s on 4 vCPUs (Intel Xeon)."]}}